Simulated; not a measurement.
{"title": "I• taking H from (*Ge)₂(*SiH)GeH, on Si₀.₅Ge₀.₅(100)-(2×1), with one H on each dimer atom", "sort": "abstraction by a radical", "process": "chemical etching, by neutral molecules or atoms in a vacuum, with no ions, light or solvent", "equation": "(*Ge)₂(*SiH)GeH + I(g) → (*Ge)₂(*SiH)Ge• + HI(g)", "notation": "A star marks an atom that is bound to the rest of the solid, a dot a dangling bond, and (g) one molecule or atom in the gas.", "surface": "Si₀.₅Ge₀.₅(100)-(2×1), with one H on each dimer atom.", "molecules": ["I, iodine atom"], "series": [{"series": "A radical takes an atom from the surface (the surface: Si₀.₅Ge₀.₅(100)-(2×1), with one H on each dimer atom; the site: 1; the bond: to H; the atom's end groups: H; the atom's bonds to the solid: 3)", "what_changes": "the etchant", "here": "I"}, {"series": "A radical takes an atom from the surface (the etchant: I; the atom's end groups: H; the atom's bonds to the solid: 3; the kind of bond: an end group's)", "what_changes": "the surface and its site", "here": "Si₀.₅Ge₀.₅(100)-(2×1), with one H on each dimer atom; site 1; (*Ge)₂(*SiH)GeH; bond to H"}], "method": {"slab": "The slab was cut from the bulk crystal, with 7 atomic layers and an H-capped back. The lowest 2 layers and their H are held. For this record DFT relaxed all but the 32 held atoms of the slab's 80 (Ge₂₈Si₂₈H₂₄), in a periodic cell of 11.07 by 11.07 Å at 90° (1.22 nm²) that is 27.5 Å high.", "dft": "Plane-wave PAW DFT, with a cutoff of 510 eV (around which the plane waves fade out), a 2×2 mesh of k-points shifted from Γ by 0.5 and 0.5 of a step, Gaussian smearing of 0.01 eV and a dipole correction. Each gas is one molecule in a box, at the same cutoff. Structures were converged on r²SCAN+rVV10's own forces, to 0.03 eV/Å unless a doubt says otherwise, by our optimiser, in which a learned potential only chooses the next point. Each energy is then a single point with a search for lower electronic states, magnetic ones included. The values in HSE06-D3(BJ), rev-vdW-DF2 and RPBE are such single points on r²SCAN+rVV10's structures, and not those methods' own minima or saddles. RPBE has no dispersion term, so can put a state that dispersion binds, as it does a large adsorbed molecule, far too high.", "search": "Paths were searched with the potential PET-MAD (PET-MAD-S 1.6, learned from r²SCAN without spin), with D3(BJ) added. From 1 choice of reacting atoms it relaxed 98 poses with the bonds half made, tried to climb from 4 of them to saddles, and drove the bonds from 10 other starts, and found 13 paths, repeats included. 2 of the lowest paths were then tried in DFT. The record gives one that runs downhill from the gas if there is one, and otherwise the lowest, preferring those without side reactions. A lower path, or another reaction altogether, may exist. Any barrier between the gas and the path's start wasn't searched for in DFT. Beside those counts, a second search from 24 new starts, with another learned potential, offered DFT one further path. The path that is given came from it. The lowest product was also sought by a second search, from new starts.", "clusters": "A value “on a cluster” is the slab's in HSE06-D3(BJ), plus the named method's less HSE06-D3(BJ)'s on H16Ge4ISi5, which is cut from each structure around the reacting atoms, with H on its 12 cut bonds. A gas is its own cluster. Those runs are the DFT code's, all-electron and scalar-relativistic, with the functionals in x2c-TZVPPall with added diffuse functions, and with no counterpoise correction. Whatever the cluster leaves out, such as most of a molecule's binding by dispersion, stays the hybrid's. As a test of the cut, the change from r²SCAN+rVV10 to HSE06-D3(BJ) in the reaction energy differs by 0.03 eV between cluster and slab, or 11% of that value.", "zero_point_terms": "They are harmonic, from the vibrations of 7 atoms at and around the reacting bonds, with all the others held.", "warnings": "The optimiser's points go through the program's interface for dynamics, which can warn of a trajectory's energy whenever the search jumps to an unrelated structure. A real change of electronic state at a given structure shows against its single point, and is then listed as a doubt."}, "known_errors": ["For five abstractions of H from silanes and germane by H or Br atoms in the gas, whose measured activation energies are 0.03 to 0.22 eV, r²SCAN+rVV10 and HSE06-D3(BJ) gave no barrier, and CCSD(T) on r²SCAN+rVV10's paths was 67% too low, so all missed our mark.", "In a random 44 steps with a whole barrier, a harder search from another seed moved that by a mean 0.04 eV (3%), and lowered no highest saddle by over 0.05 eV, but in two it found only a barrier 0.3 or 0.5 eV (5 or 48%) higher. Of eight with a partial or stray path, it lowered one by 1.05 eV (75% of those barriers' mean). Of 11 with no barrier, it gave a saddle in one. ", "Energies are electronic ones, extrapolated to no smearing, with no zero-point, thermal or entropy terms and no spin–orbit coupling. They hold for this slab and coverage, and the slab's size wasn't varied for this case."], "doubts": ["Semilocal DFT spreads an unpaired electron too widely, which usually lowers a radical's barriers, and can remove them.", "Spin–orbit coupling is left out. It lowers a free halogen atom more than a bound one, so energies from the gas are too low, slightly for Cl and most for I.", "The alloy is one random arrangement, with each layer half Ge and every dimer Si–Ge, whereas Ge gathers at a real face.", "Some of these results are doubtful; see the notes after them."], "reacting_bonds": {"mechanism_searched": "The radical takes H from Ge, and leaves with it.", "site_and_mechanism": "directly", "bonds_to_form": ["I81–H76"], "bonds_to_break": ["Ge52–H76"]}, "outcome": "No saddle was found. The atoms were dragged into the product's bonding, and fell out of it when they were let go. So as far as it was followed, the step needs only the rise to the products apart. The rest of the way to the gas wasn't calculated.", "values": [{"quantity": "rise with no saddle", "definition": "The energy of the products apart less that of the path's start. r²SCAN+rVV10 found no saddle on the way. The other methods didn't test for one.", "eV": {"r²SCAN+rVV10": 0.41, "HSE06-D3(BJ)": 0.44, "rev-vdW-DF2": 0.38, "RPBE": 0.07, "ωB97M-V on a cluster": 0.26}, "agreement": "The slab's 3 methods with dispersion span 0.06 eV, or 15% of r²SCAN+rVV10's value.", "zero_point_term_to_add_eV": {"r²SCAN+rVV10": 0.02}}, {"quantity": "adsorption energy", "definition": "The energy of the path's start less that of the reactants apart. It's negative where the gas binds, before it reacts. Only places near the reacting sites were searched.", "eV": {"r²SCAN+rVV10": -0.64, "HSE06-D3(BJ)": -0.68, "rev-vdW-DF2": -0.74, "RPBE": -0.41, "ωB97M-V on a cluster": -0.35}, "agreement": "The slab's 3 methods with dispersion agree on the sign, and span 0.10 eV, or 16% of r²SCAN+rVV10's value. RPBE, without dispersion, has the same sign as r²SCAN+rVV10.", "zero_point_term_to_add_eV": {"r²SCAN+rVV10": -0.08}}, {"quantity": "reaction energy", "definition": "The energy of the products apart less that of the reactants apart. It's negative where the step releases energy. The surface after was relaxed from this path's end, and may not be in its lowest form.", "eV": {"r²SCAN+rVV10": -0.23, "HSE06-D3(BJ)": -0.24, "rev-vdW-DF2": -0.36, "RPBE": -0.34, "ωB97M-V on a cluster": -0.08}, "agreement": "The slab's 3 methods with dispersion agree on the sign, and span 0.13 eV, or 57% of r²SCAN+rVV10's value. RPBE, without dispersion, has the same sign as r²SCAN+rVV10.", "zero_point_term_to_add_eV": {"r²SCAN+rVV10": -0.06}}], "notes": ["A separate search over sites and conformers found no product of this equation alone that lies more than 0.05 eV below this path's."], "states": {"about": "All of these are r²SCAN+rVV10's, unless a key names another method. An atom's number is its place in the cell, and a bonded neighbour is any atom within about 1.3 times the sum of the covalent radii, which at a saddle can be a mere contact. Energies count from the surface before the step, with any arriving gas far away. Stiff vibrations are the harmonic ones above 1300 cm⁻¹, of the atoms around the reacting bonds alone. Bader's charges are left out where their basins were doubtful, and on a slab with covalent bonds between like atoms, where their signs can mislead. Löwdin's are on another scale, and are too positive by the electrons that their orbitals miss, as their mean shows. Atoms' moments are Hirshfeld's. A slab's gap and edges are those of the whole thin slab at its k-points, surface states and underside included, so they aren't the material's own. Those points omit Γ, so they can overstate even the slab's gap, and serve only to compare states. Where a molecule has no bound empty level, its LUMO is a state of its box. The dipole is the whole cell's, and is positive where its positive end is on top.", "in_order": [{"state": "the surface before the step", "is": "a minimum", "lengths_Å": {"Ge52–H76": 1.54}, "stiff_vibrations_per_cm": [2054, 2159], "bonded_neighbours_Å": {"Ge52": "H76 1.54, Ge44 2.44, Ge45 2.45, Si49 2.45", "H76": "Ge52 1.54"}, "loewdin_charges_e": {"Ge52": 0.08, "H76": -0.02, "mean of all atoms": 0.03}, "gap_eV": {"r²SCAN+rVV10": 1.68, "HSE06-D3(BJ)": 2.07}, "band_edges_from_the_vacuum_eV": {"r²SCAN+rVV10": {"highest_filled": -5.06, "lowest_empty": -3.38}, "HSE06-D3(BJ)": {"highest_filled": -5.27, "lowest_empty": -3.2}}, "dipole_e_Å": 0.01}, {"state": "the arriving gas", "is": "an atom of I", "bonded_neighbours_Å": {"I81": "none"}, "loewdin_charges_e": {"I81": 0.01, "mean of all atoms": 0.01}, "moments_muB": {"molecule": 1.0, "I81": 1.0}}, {"state": "the path's start", "is": "a minimum", "energy_eV": -0.64, "lengths_Å": {"I81–H76": 1.89, "Ge52–H76": 1.73}, "stiff_vibrations_per_cm": [2168], "bonded_neighbours_Å": {"Ge52": "H76 1.73, Ge44 2.43, Ge45 2.44, Si49 2.45", "H76": "Ge52 1.73, I81 1.89", "I81": "H76 1.89"}, "loewdin_charges_e": {"Ge52": 0.1, "H76": 0.01, "I81": -0.17, "mean of all atoms": 0.03}, "moments_muB": {"cell": 1.0, "I81": 0.43, "Ge52": 0.24}, "gap_eV": {"r²SCAN+rVV10": 0.54, "HSE06-D3(BJ)": 0.94}, "dipole_e_Å": -0.33}, {"state": "the path's end", "is": "no minimum, but the point to which the atoms were dragged", "energy_eV": -0.36, "lengths_Å": {"I81–H76": 1.62, "Ge52–H76": 3.23}}, {"state": "the surface after the step", "is": "a minimum", "stiff_vibrations_per_cm": [2157], "bonded_neighbours_Å": {"Ge52": "Ge44 2.45, Ge45 2.45, Si49 2.46"}, "loewdin_charges_e": {"Ge52": 0.0, "mean of all atoms": 0.03}, "moments_muB": {"cell": -1.0, "Ge52": -0.55}, "gap_eV": {"r²SCAN+rVV10": 0.9, "HSE06-D3(BJ)": 1.24}, "band_edges_from_the_vacuum_eV": {"r²SCAN+rVV10": {"highest_filled": -5.0, "lowest_empty": -4.11}, "HSE06-D3(BJ)": {"highest_filled": -5.16, "lowest_empty": -3.93}}, "dipole_e_Å": -0.01}, {"state": "the leaving gas", "is": "a molecule of HI", "lengths_Å": {"I81–H76": 1.61}, "stiff_vibrations_per_cm": [2319], "bonded_neighbours_Å": {"H76": "I81 1.61", "I81": "H76 1.61"}, "loewdin_charges_e": {"H76": 0.11, "I81": -0.04, "mean of all atoms": 0.04}, "homo_lumo_gap_eV": {"r²SCAN+rVV10": 5.62, "HSE06-D3(BJ)": 6.2}}]}, "structures": {"about": "Positions in Å of the reacting groups and the atoms that hold them, with the vacuum along +z. The minima and saddles are r²SCAN+rVV10's. The slab is periodic in its plane, so two bonded atoms may be printed a cell apart.", "the path's start": "Ge44 6.82 1.42 13.91; Ge45 9.66 4.24 13.84; Si49 6.04 5.10 15.11; Ge52 7.75 3.34 15.08; H76 8.21 2.74 16.63; I81 8.70 1.59 18.05", "the surface after the step": "Ge44 6.84 1.43 13.94; Ge45 9.64 4.23 13.85; Si49 6.06 5.08 15.11; Ge52 7.78 3.32 15.17"}, "notes_on_the_results": {"doubts": ["Off the path, the search met a minimum at -0.80 eV in r²SCAN+rVV10, in which bonds have already changed (Ge52–I81 formed). So there may be an easier way, and no value counts from it.", "One of the potential's lowest adsorbed complexes reacted as DFT relaxed it, by this step or another, so there may be a way with no barrier."]}, "run_times": ["search for the step's paths with the learned potential PET-MAD and D3(BJ) (81 atoms): 778 s on 16 vCPUs (AMD EPYC).", "starts for a second search with the learned potential PET-MAD and D3(BJ) (81 atoms): 209 s on 8 vCPUs (AMD EPYC).", "searches for saddles and their ends with a learned potential, and not DFT (81 atoms): 9 s on one shared H100.", "single points on a second search's paths with the learned potential PET-MAD and D3(BJ) (81 atoms): 29 s on 4 vCPUs (AMD EPYC).", "r²SCAN+rVV10 relaxation, with the learned potential PET-MAD choosing the steps, 8 runs (79 to 81 atoms): 54 to 2,584 s each on 16 vCPUs (AMD EPYC, AMD EPYC 9755, AMD EPYC 9R45, Intel Xeon, Intel Xeon 6975P-C).", "r²SCAN+rVV10 single point, with a search for lower electronic states, 10 runs (79 to 81 atoms): 122 to 526 s each on 16 vCPUs (AMD EPYC, Intel Xeon).", "r²SCAN+rVV10 relaxation of a molecule in the DFT code, with the learned potential PET-MAD choosing the steps, 2 runs (1 to 2 atoms): 9 to 49 s each on 8 vCPUs (AMD EPYC).", "r²SCAN+rVV10 single point of a molecule in the DFT code, with a search for lower electronic states, 2 runs (1 to 2 atoms): 14 to 74 s each on 8 vCPUs (AMD EPYC).", "r²SCAN+rVV10 search for saddles and their ends in the DFT code, with the learned potential PET-MAD choosing the steps (81 atoms): 5,212 s on 16 vCPUs (Intel Xeon 6975P-C).", "search for the lowest product with the learned potential PET-MAD and D3(BJ) (81 atoms): 57 s on 16 vCPUs (Intel Xeon).", "first guesses at the step's saddles with the learned potential PET-MAD and D3(BJ) (81 atoms): 174 s on 16 vCPUs (AMD EPYC).", "relaxations with a learned potential, and not DFT (79 atoms): 5 s on one shared H100.", "checks of the proposed structures with the learned potential PET-MAD and D3(BJ) (81 atoms): 22 s on 8 vCPUs (AMD EPYC).", "rev-vdW-DF2 single point of a molecule in the DFT code, with a search for lower electronic states, 2 runs (1 to 2 atoms): 10 to 57 s each on 8 vCPUs (AMD EPYC).", "RPBE single point of a molecule in the DFT code, with a search for lower electronic states, 2 runs (1 to 2 atoms): 12 to 26 s each on 8 vCPUs (AMD EPYC, Intel Xeon).", "HSE06-D3(BJ) single point of a molecule in the DFT code, with a search for lower electronic states, 2 runs (1 to 2 atoms): 11 to 38 s each on 8 vCPUs (AMD EPYC).", "rev-vdW-DF2 single point, with a search for lower electronic states, 2 runs (80 to 81 atoms): 89 to 294 s each on 16 vCPUs (AMD EPYC, Intel Xeon).", "RPBE single point, with a search for lower electronic states, 2 runs (80 to 81 atoms): 61 to 108 s each on 16 vCPUs (AMD EPYC, Intel Xeon).", "HSE06-D3(BJ) single point, with a search for lower electronic states, 2 runs (80 to 81 atoms): 20 to 24 s each on one H100.", "rev-vdW-DF2 single points on 2 structures in the DFT code, with a search for lower electronic states (81 atoms): 449 s on 16 vCPUs (Intel Xeon).", "RPBE single points on 2 structures in the DFT code, with a search for lower electronic states (81 atoms): 498 s on 16 vCPUs (Intel Xeon).", "HSE06-D3(BJ) single points on 2 structures in the DFT code, with a search for lower electronic states (81 atoms): 875 s on 16 vCPUs (AMD EPYC).", "r²SCAN+rVV10 force constants by finite differences in the DFT code, 4 runs (79 to 81 atoms): 399 to 2,578 s each on 16 vCPUs (AMD EPYC, AMD EPYC 9R45, Intel Xeon).", "r²SCAN+rVV10 force constants by finite differences in the DFT code, 2 runs (1 to 2 atoms): 21 to 93 s each on 8 vCPUs (AMD EPYC).", "single points of a molecule or a capped cluster in HSE06-D3(BJ), ωB97M-V, r²SCAN+rVV10, in a triple-zeta basis, in the DFT code, 6 runs (1 to 26 atoms): 4 to 197 s each on 8 vCPUs (AMD EPYC, Intel Xeon)."]}